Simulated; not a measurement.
{"formula": "Y6BiSb2Se3", "space_group": "C2/m", "property": "optical response and colour of a metal", "method": {"name": "r²SCAN+rVV10", "program": "dft", "known_error": "In our tests on 21 metals, its reflectance near 633 nm missed the measured one by 4 percentage points in the median, but by 19 to 28 in copper, TiN and AuAl₂, and in an earlier test by 38 in VN."}, "notes": ["The spectrum is that of independent particles, without local fields or spin–orbit coupling. The free electrons' damping isn't calculated, but taken as 0.1 eV. The transitions between bands are smeared by 0.1 eV, and their lifetimes, which would smooth peaks and dips, are left out.", "A reflectance is a flat surface's at normal incidence, and the colour is that of its mirror reflection in daylight. They and ε are means over polarisations. The film is free-standing and has that mean ε, and the sunlight is AM1.5G. The sphere is far smaller than the wavelength, and a value for a range is a mean over photon energy.", "The lowest plasmon is taken as the first energy at which ε₁ rises through zero with an ε₂ under 2, or under 5 if that zero is sharp. The strongest peak of energy loss can lie far higher. Over 8 eV ε₁ often grazes zero, so the plasmon can be many eV wide, and another zero could have counted. Its energy hasn't been tested against measurement."], "values": {"unscreened_plasma_energy_of_free_electrons_eV": 3.96, "least_unscreened_plasma_energy_over_polarisations_eV": 3.76, "polarisation_of_plasmon_and_onset": "in the direction in which the crystal conducts best", "lowest_plasmon_eV": 15.43, "interband_onset_eV": null, "reflectance_percent": {"450 nm": 35, "550 nm": 28, "633 nm": 27, "650 nm": 27}, "permittivity_at_633_nm": {"ε1": 5.7, "ε2": 5.8}, "interband_ε2": {"0.5 eV": 21, "0.75 eV": 7.2, "1 eV": 3.6, "1.25 eV": 4.0, "1.5 eV": 4.3, "2 eV": 5.8, "3 eV": 9.6, "5 eV": 9.3}, "colour_CIELAB": {"L*": 60, "a*": 2, "b*": -7, "C*": 8}, "sunlight_absorbed_by_an_opaque_piece_percent": 59, "daylight_through_a_10_nm_film_percent": 52, "width_of_hyperbolic_range_eV": 0.0, "absorption_of_a_small_sphere_in_water_um2_per_um3": {"400 to 700 nm": 13, "700 to 1350 nm": 16}, "mean_interband_ε2_from_800_to_2500_nm": 6.4}, "structure": {"cell": {"a": 18.425, "b": 4.237, "c": 8.453, "beta": 102.98}, "sites": [["Y", "4i", 0.1648, 0, 0.5888], ["Y", "4i", 0.1713, 0, 0.0789], ["Y", "4i", 0.4978, 0, 0.2617], ["Bi", "2a", 0, 0, 0], ["Sb", "4i", 0.3334, 0, 0.667], ["Se", "2c", 0, 0, 0.5], ["Se", "4i", 0.3341, 0, 0.1672]], "relaxed_in": "r²SCAN+rVV10", "starting_structure": "a calculated one from the Alexandria database"}, "ground_state": {"method": "r²SCAN+rVV10", "program": "dft", "energy_above_hull_meV_per_atom": 13, "magnetic_order": "none"}, "notes_on_the_results": {"notes": ["The free electrons' plasma energy is 3.96 eV (4.2 along a, 3.9 along b and 3.8 perpendicular to the ab plane). The plasmon is given for light polarised in the direction in which the crystal conducts best. That polarisation's ε₁ first rises through zero at 1.36 eV, but with an ε₂ of 4.7 that is too damped to count as a plasmon. With such a loss a zero counts only if its width is under a fifth of its energy, and this one's width is 0.63 eV. The lowest zero that is sharp, or has little loss, is the plasmon at 15.43 eV.", "Up to 8 eV, the mean ε₂ of the transitions between bands has local peaks of 9.6 at 3.0 eV and 9.4 at 5.0 eV. For light polarised in the direction in which the crystal conducts best, the ε₂ of the transitions between bands is already over 1 at 0.3 eV, the lowest energy that is looked at, so no onset is given. A clear window, in which it stays under 1 just above the plasmon, is looked for only where the plasmon lies under 5 eV.", "Between 0.5 and 5 eV, a small sphere of it in water absorbs with its most prominent peak at 1.19 eV, where its cross-section for each volume is 28 μm² per μm³ and ε is −3.5 + 4.5i for the polarisation that absorbs most. By 5 eV that cross-section has risen further, to 41. The sphere's plasmon needs ε₁ near −3.5 and a small ε₂.", "From 5.91 eV to 6.61 eV, ε₁ is negative for one polarisation and positive for another, and that is the widest of several such stretches. But to count as hyperbolic it has to be larger in size than ε₂ in both, and no such range is 0.05 eV wide. Within that stretch it comes nearest at 6.46 eV, where ε is −1.1 + 7.6i at 47° from a and 1.1 + 7.9i at 34° from c."]}, "run_times": {"this_property": ["r²SCAN+rVV10 single point with independent-particle optics (12 atoms, 200 k-points, 100-point k-mesh for the optics, 199 bands, k·p interpolation between the k-points): 85 s on 16 vCPUs (AMD EPYC)."]}}